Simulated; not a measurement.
{"formula": "NiTi2O5", "space_group": "C2/c", "property": "lattice thermal conductivity", "of": {"temperature_K": 300}, "method": {"name": "the phonons' Boltzmann equation with three-phonon, four-phonon and isotope scattering but none by spins, and wave-like tunnelling between branches, on forces from r²SCAN+U", "program": "The DFT code, phono3py 4.13 and FourPhonon 1.3, with our own scripts for the force constants", "known_error": "In our test of r²SCAN near 300 K on 44 crystals that are bonded in three dimensions, it lay typically 13% above single crystals' measured values and 50% above polycrystals', and one in ten was off by a factor of 2. None of those was a metal or a magnet, or held hydrogen."}, "notes": ["The crystal is taken as perfectly ordered, and any mixing of its elements on one kind of site, as in a solid solution, would usually lower the conductivity, and greatly if their masses differ widely.", "The conductivity is a mean over directions, for the perfect lattice as it is at 0 K, whether or not that survives to this temperature.", "The force constants were fitted to the forces in 46 randomly displaced supercells, with Born charges found by perturbation theory with PBEsol+U, on the crystal as relaxed in that, with a U of 6.2 eV on Ni.", "The forces are those of the antiferromagnetic state that was calculated, at 0 K. Heat that the spins carry is left out, and so is their scattering of phonons. That scattering would lower the lattice's part, above all where the spins are disordered. In our test at 300 K, MnF₂, MnO and MnTe, and NiO and Fe₂O₃ with a U, came out at 0.7 to 1.4 times their measured conductivities, but Cr₂O₃ at 3.4 times.", "The strongest bonds set the cubic forces' share, which says little of a loosely held atom.", "The carriers' medians are weighted by the heat that each mode carries, and that of the free path needn't be the product of the other two. These medians follow whichever modes still carry the heat, so more scattering can raise them.", "Branches are counted from the lowest at each wavevector.", "The phonons' mesh has 450 wavevectors, and a listed mode's share of the heat is that of all its equivalent wavevectors together. The modes nearest Γ also stand for the longer waves that the mesh misses, so their shares, and those of the lowest frequencies, depend on the mesh.", "Tunnelling between branches is in the conductivity, and is left out of the shares of the heat and of the medians.", "The grains' walls are taken to scatter every phonon. The values by axis within one grain have the bulk crystal's tunnelling.", "An element's sites are numbered in the order in which the structure lists them.", "The heat capacity and the diffusivity too are the vibrations' alone.", "Wavevectors q are in the reciprocal axes of the conventional cell.", "The remaining notes are on the crystal's structure and ground state.", "In our tests on oxides of divalent Mn or Ni, the gap in r²SCAN with a U was mostly too narrow, by up to 1.8 eV.", "r²SCAN+U can choose the wrong magnetic order, or give one to a crystal that really has none."], "structure": {"cell": {"a": 10.058, "b": 5.075, "c": 7.018, "beta": 110.77}, "sites": [["Ni", "4a", 0, 0, 0], ["Ti", "8f", 0.1339, 0.4853, 0.2213], ["O", "4e", 0, 0.2134, 0.25], ["O", "8f", 0.0857, 0.3525, 0.945], ["O", "8f", 0.1933, 0.1705, 0.6623]], "relaxed_in": "r²SCAN+U (U = 2.4 eV on Ni and 1.4 eV on Ti)", "starting_structure": "a calculated one from the Open Quantum Materials Database"}, "values": {"conductivity_W_per_m_K": 8.7, "conductivity_by_axis_W_per_m_K": {"a": 8.3, "b": 8.3, "c": 9.5}, "isotopically_pure_conductivity_W_per_m_K": 8.7, "conductivity_in_100_nm_grains_W_per_m_K": 5.8, "conductivity_by_axis_within_one_100_nm_grain_W_per_m_K": {"a": 5.2, "b": 5.4, "c": 6.9}, "frequency_below_which_heat_is_carried_in_100_nm_grains_cm-1": {"50%": 107, "90%": 269}, "percent_of_heat_by_the_lowest_three_branches_in_100_nm_grains": 68, "lattice_thermal_diffusivity_mm2_per_s": 2.9, "isochoric_heat_capacity_MJ_per_m3_K": 2.95, "heat_carriers": {"median_free_path_nm": 38, "median_speed_km_per_s": 3.9, "median_lifetime_ps": 8.3, "percent_of_heat_capacity_that_carries_half_the_heat": 0.66}, "frequency_below_which_heat_is_carried_cm-1": {"50%": 83, "90%": 224}, "percent_of_heat_by_frequency_cm-1": {"0 to 50": 19, "50 to 100": 42, "100 to 150": 20, "150 to 200": 6, "200 to 250": 4, "250 to 300": 3, "300 to 350": 1, "over 350": 4}, "percent_of_heat_by_branch": {"1": 27, "2": 29, "3": 22, "4": 2, "5": 2, "6": 1, "7 to 48": 16}, "modes_that_carry_the_most_heat": [{"branch": 1, "at": "q = (1/5, 0, 0)", "equivalent_wavevectors": 2, "frequency_cm-1": 28, "speed_km_per_s": 3.9, "lifetime_ps": 140, "percent_of_heat": 4.3}, {"branch": 3, "at": "q = (0, 1/9, 0)", "equivalent_wavevectors": 2, "frequency_cm-1": 59, "speed_km_per_s": 7.9, "lifetime_ps": 27, "percent_of_heat": 3.8}, {"branch": 2, "at": "q = (0, 1/9, 0)", "equivalent_wavevectors": 2, "frequency_cm-1": 32, "speed_km_per_s": 4.3, "lifetime_ps": 65, "percent_of_heat": 2.6}, {"branch": 1, "at": "q = (1/5, 1/9, −1/5)", "equivalent_wavevectors": 4, "frequency_cm-1": 51, "speed_km_per_s": 4.0, "lifetime_ps": 36, "percent_of_heat": 2.6}, {"branch": 2, "at": "q = (1/5, 0, −1/5)", "equivalent_wavevectors": 2, "frequency_cm-1": 44, "speed_km_per_s": 4.5, "lifetime_ps": 43, "percent_of_heat": 2.5}, {"branch": 3, "at": "q = (1/5, 1/9, 0)", "equivalent_wavevectors": 4, "frequency_cm-1": 83, "speed_km_per_s": 7.8, "lifetime_ps": 10, "percent_of_heat": 2.5}, {"branch": 2, "at": "q = (1/5, 0, 0)", "equivalent_wavevectors": 2, "frequency_cm-1": 31, "speed_km_per_s": 4.3, "lifetime_ps": 58, "percent_of_heat": 2.2}, {"branch": 3, "at": "q = (0, 0, 1/5)", "equivalent_wavevectors": 2, "frequency_cm-1": 83, "speed_km_per_s": 7.8, "lifetime_ps": 12, "percent_of_heat": 2.1}], "heat_capacity_weighted_anharmonic_linewidth_percent_of_frequency": 2.3, "cubic_forces_at_classical_thermal_displacements_percent_of_harmonic": 15, "four_phonon_percent_of_heat_carrying_phonons_scattering": 5, "tunnelling_percent_of_conductivity": 8}, "ground_state": {"method": "r²SCAN+U", "program": "dft", "energy_above_hull_meV_per_atom": 18, "magnetic_order": "antiferromagnetic"}, "notes_on_the_results": {"notes": ["The conductivity would be 5% higher without four-phonon scattering, and unchanged in the relaxation-time approximation.", "Our own correction for the longest sound waves, which phono3py's mesh samples poorly, gives 15% of the conductivity.", "Tunnelling isn't calculated again for the mean values without four-phonon scattering, with one isotope of each element and in grains, but is held at 0.69 W/(m K).", "By the fitted force constants, the lowest optical mode at Γ is 147 cm⁻¹, moving the atoms mostly along a, with 89% of its kinetic energy on Ti and 11% on O; and the lowest mode of the waves that double the cell, at the zone-boundary point q = (1, 0, 0), is 92 cm⁻¹, moving the atoms mostly along c, with 56% of its kinetic energy on Ti, 27% on Ni and 17% on O (10% on O2).", "A separate calculation of its harmonic spectrum, by frozen waves, found no imaginary mode at its own wavevectors."]}, "run_times": {"this_property": ["Drawing of randomly displaced supercells: 4 s on 4 vCPUs (AMD EPYC).", "r²SCAN+U single point, 50 runs (spin-polarised): from 29 s (96 atoms, 4 k-points) to 2.4 min (160 atoms, 6 k-points) on 16 vCPUs (AMD EPYC), summing to 55 min.", "PBEsol+U single point (32 atoms, 36 k-points, spin-polarised): 20 s on 4 vCPUs (AMD EPYC).", "PBEsol+U single point (32 atoms, 120 k-points, spin-polarised): 24 s on 16 vCPUs (AMD EPYC).", "PBEsol+U relaxation (32 atoms, 36 k-points, spin-polarised, 6 steps): 25 s on 16 vCPUs (AMD EPYC).", "PBEsol+U single point with band energies, 3 runs (32 atoms, 120 k-points, spin-polarised): from 30 s (bands at 38 k-points) to 48 s (bands at 49 k-points) on 16 vCPUs (AMD EPYC), summing to 2.0 min.", "PBEsol+U DFPT permittivity and Born charges with their ground state (32 atoms, 50 k-points, 72-point k-mesh for the field's response in a reduced basis, spin-polarised): 9.9 min on 16 vCPUs (AMD EPYC).", "phono3py and FourPhonon, phonon Boltzmann transport with three-phonon scattering and randomly sampled four-phonon processes, after a fit of force constants to given forces (16 atoms, 450 three-phonon q-points): 6.0 min on 16 vCPUs (AMD EPYC).", "Together these used 20 vCPU-hours."]}}